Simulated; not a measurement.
{"formula": "BaBi2Mo4O16", "space_group": "C2/c", "property": "lattice thermal conductivity", "of": {"temperature_K": 600}, "method": {"name": "the phonons' Boltzmann equation with three-phonon, four-phonon and isotope scattering, and wave-like tunnelling between branches, on forces from r²SCAN", "program": "The DFT code, phono3py 4.13 and FourPhonon 1.3, with our own scripts for the force constants", "known_error": "In our tests near 300 K, some in PBEsol, crystals that were too anharmonic for this method or had imaginary modes came out at 0.3 to 4 times the measured value."}, "notes": ["The crystal is taken as perfectly ordered, and any mixing of its elements on one kind of site, as in a solid solution, would usually lower the conductivity, and greatly if their masses differ widely.", "An element's sites are numbered in the order in which the structure lists them.", "Wavevectors q are in the reciprocal axes of the conventional cell.", "The vibrations are calculated without spin–orbit coupling, which can shift them with such heavy atoms.", "The remaining notes are on the crystal's structure and ground state.", "With spin–orbit coupling a gap in r²SCAN is usually too narrow, so it needn't be nearer the real one than the gap without."], "caution": "Some of these results are doubtful; see the notes after them.", "values": {"conductivity_W_per_m_K": null}, "structure": {"cell": {"a": 5.324, "b": 12.87, "c": 19.54, "beta": 91.58}, "sites": [["Ba", "4e", 0, 0.0291, 0.25], ["Bi", "8f", 0.0023, 0.1489, 0.4615], ["Mo", "8f", 0.003, 0.2609, 0.8483], ["Mo", "8f", 0.0185, 0.4415, 0.0915], ["O", "8f", 0.1173, 0.4178, 0.3317], ["O", "8f", 0.1197, 0.1419, 0.8232], ["O", "8f", 0.1501, 0.3279, 0.049], ["O", "8f", 0.1645, 0.246, 0.5715], ["O", "8f", 0.2082, 0.307, 0.713], ["O", "8f", 0.2366, 0.149, 0.1368], ["O", "8f", 0.2351, 0.4856, 0.4641], ["O", "8f", 0.2455, 0.4578, 0.6063]], "relaxed_in": "r²SCAN", "starting_structure": "a calculated one from the Materials Project"}, "ground_state": {"method": "r²SCAN", "program": "dft", "energy_above_hull_meV_per_atom": 0, "magnetic_order": "none"}, "notes_on_the_results": {"notes": ["The conductivity isn't settled, since at 600 K the calculated widths of its phonons are on average 9.3% of their frequencies, and we trust this perturbation theory only up to 8%. The fitted force constants give no imaginary phonon.", "The solution itself came to 0.94 W/(m K), as a mean over directions. That and the figures below may be far off, and count as no values. In our tests, crystals that were too anharmonic mostly came out at 0.4 to 0.9 times their measured conductivities, but CuI at 4 times. The force constants were fitted to the forces in 70 randomly displaced supercells, with Born charges found by perturbation theory with r²SCAN.", "By direction, the solution came to 1.03 W/(m K) along a, 0.99 along b and 0.80 along c.", "The heat capacity is 2.61 MJ/(m³ K). In displacements as large as classical thermal motion's, the cubic forces are 20% of the harmonic ones. The strongest bonds set that figure, which says little of a loosely held atom. Over all the modes, most of which carry little heat, the phonons' widths are on average 9.3% of their frequencies. Four-phonon collisions make 19% of the scattering of those that carry the heat.", "Half of the heat is carried by phonons below 39 cm⁻¹, and nine tenths below 375, in a spectrum that reaches 973 and whose widest gap runs from 430 to 662. Half is carried by free paths of over 3.1 nm, in modes that hold 0.81% of the heat capacity. Half is carried by phonons that are faster than 1.7 km/s, and half by those that live longer than 1.6 ps. These medians follow whichever modes still carry the heat, so more scattering can raise them.", "By frequency, in steps of 100 cm⁻¹ from zero, the shares of the heat are 71, 9, 6, 5, 1, 0, 1 and 4%, with 3% above 800. By branch, counted from the lowest at each wavevector, the first 6 carry 18, 16, 12, 5, 5 and 6%, and the other 132 together 38%.", "These are the 8 modes with the largest shares of the heat on this mesh of 90 wavevectors, each with its number of equivalent wavevectors, its frequency, speed and lifetime, and their joint share: branch 5 at q = (0, 1/3, 1/3), ×4, 37 cm⁻¹, 3.4 km/s, 1.9 ps, 3.1%; branch 3 at q = (0, 0, 1/3), ×2, 18 cm⁻¹, 3.0 km/s, 7.1 ps, 3.1%; branch 2 at q = (0, 1/3, 1/3), ×4, 22 cm⁻¹, 2.1 km/s, 4.5 ps, 2.9%; branch 1 at q = (1/5, 0, 0), ×2, 26 cm⁻¹, 2.3 km/s, 3.8 ps, 2.8%; branch 2 at q = (0, 1/3, 0), ×2, 19 cm⁻¹, 2.1 km/s, 7.3 ps, 2.8%; branch 3 at q = (0, 1/3, 0), ×2, 33 cm⁻¹, 3.7 km/s, 2.2 ps, 2.5%; branch 1 at q = (0, 1/3, 1/3), ×4, 21 cm⁻¹, 1.8 km/s, 5.0 ps, 2.3%; branch 1 at q = (0, 0, 1/3), ×2, 11 cm⁻¹, 2.2 km/s, 9.6 ps, 2.2%. The modes nearest Γ also stand for the longer waves that the mesh misses, so their shares, and those of the lowest frequencies, depend on the mesh. The four-phonon rates are sampled at random, so the lifetime and share of a mode that is scattered mostly that way can be far off.", "It would be 9% higher without four-phonon scattering, the same with one isotope of each element, and the same by relaxation times, which treat every collision as resisting the flow. Tunnelling between modes gives 70% of it, or 0.66 W/(m K), which is left out of the shares of the heat above. Our own correction for the longest sound waves, which phono3py's mesh samples poorly, gives 4% of the conductivity. In grains of 100 nm, whose walls scatter every phonon, it is 0.93 W/(m K), or 99% as much. That includes 0.66 W/(m K) of tunnelling, which was calculated again with the walls' scattering added to the modes' widths. Of the heat in those grains, tunnelling aside, half is carried below 42 cm⁻¹ and nine tenths below 389, and the lowest three branches carry 44%. With tunnelling, the conductivity within such a grain is 1.01 W/(m K) along a, 0.97 along b and 0.79 along c. Tunnelling isn't calculated again for the mean values without four-phonon scattering and with one isotope of each element, but is held at 0.66 W/(m K).", "By the fitted force constants, the lowest optical mode at Γ is 27 cm⁻¹, moving the atoms mostly along a, with 47% of its kinetic energy on Bi, 32% on Mo (20% on Mo2 and 12% on Mo1) and 21% on O; and the lowest mode of the waves that double the cell, at q = (0, 0, 1/2), is 17 cm⁻¹, moving the atoms mostly along a, with 39% of its kinetic energy on Bi, 32% on Mo (16% on Mo2 and 16% on Mo1) and 21% on O. Under 40 cm⁻¹ the fit can be off by tens of cm⁻¹, and can hide a weak instability. A mode can be low because its atoms are heavy, so these shares needn't show which atom is held most loosely.", "At 600 K its phonons are strongly damped. Heat then also shifts their frequencies, which is left out, and can change the value by a third or more.", "A separate calculation of its harmonic spectrum, by frozen waves, found no imaginary mode at its own wavevectors.", "The remaining notes are on the crystal's structure and ground state.", "The ground state's band edges weren't searched for again with spin–orbit coupling, so its gap with that may be too wide.", "Without spin–orbit coupling, a wide gap in r²SCAN of an oxide of Bi is typically within about 10% of the measured edge of absorption."]}, "run_times": {"this_property": ["Drawing of randomly displaced supercells: 6 s on 4 vCPUs (Intel Xeon).", "r²SCAN single point, 74 runs: from 14 s (138 atoms, 2 k-points) to 2.7 min (230 atoms, 2 k-points) on 16 vCPUs, summing to 59 min.", "r²SCAN DFPT permittivity and Born charges with their ground state (46 atoms, 24 k-points, further k-points of its own for the field's response): 1.9 min on 16 vCPUs (Intel Xeon).", "phono3py and FourPhonon, phonon Boltzmann transport with three-phonon scattering and randomly sampled four-phonon processes, after a fit of force constants to given forces (46 atoms, 90 three-phonon q-points): 32 min on 16 vCPUs (AMD EPYC).", "Together these used 25 vCPU-hours."]}}